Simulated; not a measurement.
{"formula": "Ca3Ag2F8", "space_group": "P2/m", "property": "refractive index and optical absorption", "method": {"name": "r²SCAN by independent particles, moved to HSE06's gap, without excitons, local fields, phonons or spin–orbit coupling", "program": "dft", "known_error": "In our tests on 54 crystals with direct gaps over 1.2 eV, it missed the refractive index measured below the gap by 3% on average, while Abbe numbers were about a quarter too high, and absorption near the edge was often only half the measured."}, "notes": ["The onsets rest on HSE06's gap, which is too narrow in such halides, and leave out excitons, which lower a real edge and so take back part of that error. In our tests on five, that gap lay from 1.5 eV under the measured edge of absorption to 0.3 above it.", "The remaining notes are on the crystal's structure and ground state.", "r²SCAN puts Cu's and Ag's filled d levels too high, so such a compound's gap is typically 1 to 2 eV too narrow, and can close."], "caution": "The crystal's structure or ground state is in some doubt; see the notes after the results.", "values": {"refractive_index_at_long_wavelengths": 1.46, "electronic_permittivity": 2.15, "refractive_index_at_589_nm": 1.48, "refractive_index_at_589_nm_by_polarisation": {"at 21° from a": 1.47, "along b": 1.48, "at 58° from c": 1.49}, "birefringence_at_long_wavelengths": 0.02, "birefringence_at_589_nm": 0.022, "abbe_number": 51, "onset_of_direct_absorption_at_1_per_μm_eV": 4.41, "onset_above_band_gap_eV": 0.36, "onset_of_direct_absorption_at_10_per_μm_eV": 7.26, "direct_absorption_at_589_nm_per_μm": 0, "efficiency_of_an_ideal_solar_cell_0.5_μm_thick_by_direct_absorption_percent": 0.0}, "structure": {"cell": {"a": 6.743, "b": 3.617, "c": 11.989, "beta": 126.42}, "sites": [["Ag", "2m", 0.2427, 0, 0.6221], ["Ca", "1a", 0, 0, 0], ["Ca", "2n", 0.2108, 0.5, 0.3151], ["F", "2m", 0.0171, 0, 0.3229], ["F", "2m", 0.313, 0, 0.2316], ["F", "2n", 0.0833, 0.5, 0.9201], ["F", "2n", 0.3637, 0.5, 0.5464]], "relaxed_in": "r²SCAN", "starting_structure": "a calculated one from the Alexandria database"}, "ground_state": {"method": "r²SCAN", "program": "dft", "energy_above_hull_meV_per_atom": 106, "magnetic_order": "none"}, "notes_on_the_results": {"notes": ["Every transition is moved up by 1.41 eV, which makes the least direct gap 4.20 eV, as in HSE06. The band gap in HSE06 is 4.05 eV, and without phonons nothing is absorbed between the two.", "The transition across r²SCAN's least direct gap, at Γ, is weak: its Kane energy 2|p|²/m is 0.04 eV, as a mean over polarisations. No transition at that point up to 3.0 eV higher has a mean Kane energy of 1 eV.", "Some polarisation reaches 1 per μm at 4.25 eV, and at 5.00 eV all of them do, a spread of 0.74 eV. The first polarisation lies at 51° from c and the last along b, 90° apart.", "Up to 11 eV, the mean ε₂, smoothed by 0.1 eV, has a peak of 1.0 at 9.6 eV.", "The remaining notes are on the crystal's structure and ground state.", "The crystal's relaxation moved far from the starting structure."]}, "run_times": {"this_property": ["HSE06 single point with band energies (13 atoms, 48 k-points, bands at 4 k-points): 17 s on 16 vCPUs (AMD EPYC).", "r²SCAN single point with independent-particle optics (13 atoms, 72 k-points, 124 bands, k·p interpolation between the k-points): 54 s on 4 vCPUs (AMD EPYC).", "r²SCAN single point with independent-particle optics (13 atoms, 72 k-points, 1 k-point for the optics, 38 empty bands): 22 s on 4 vCPUs (AMD EPYC).", "Together these used 9.6 vCPU-minutes."]}}